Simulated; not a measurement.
{"formula": "BaZnH4", "space_group": "I4_1/amd", "property": "band gap", "method": {"name": "HSE06, without phonons or spin–orbit coupling, but for the values that name the coupling", "program": "dft", "known_error": "In our tests on 150 semiconductors to which it gave 1 to 4 eV, HSE06 missed the measured gap by 0.3 eV on average, and was up to about 1 eV too narrow in ionic ones."}, "notes": ["HSE06's band edges were sought on its k-mesh, at points where the ground state's bands lie at or near their edges, and where its own levels pointed to a narrower gap. So a place that symmetry doesn't fix is usually taken from those bands, and is only rough.", "Coordinates of k are in the reciprocal axes of the conventional cell."], "caution": "The crystal's structure or ground state is in some doubt; see the notes after the results.", "structure": {"origin_choice": 2, "cell": {"a": 5.032, "c": 13.236}, "sites": [["Ba", "4a", 0, 0.75, 0.125], ["Zn", "4b", 0, 0.25, 0.375], ["H", "16h", 0, 0.0212, 0.6919]], "relaxed_in": "r²SCAN", "starting_structure": "a calculated one, made by putting other elements into a structure from the Materials Project or the Crystallography Open Database and relaxing it with the learned potential PET-OMat"}, "values": {"band_gap_eV": 2.94, "gap_type": "indirect", "valence_top_at": "near k = (0.26, 0.26, 0.02)", "conduction_bottom_at": "Γ", "least_direct_gap_eV": 3.41, "least_direct_gap_at": "Γ", "band_gap_with_spin_orbit_eV": 2.94}, "ground_state": {"method": "r²SCAN", "program": "dft", "energy_above_hull_meV_per_atom": 38, "band_gap_eV": 2.36, "magnetic_order": "none"}, "notes_on_the_results": {"notes": ["Spin–orbit coupling doesn't change the gap in r²SCAN on this structure, and so is taken not to change HSE06's.", "The remaining notes are on the crystal's structure and ground state.", "The crystal lies 38 meV per atom above another structure of this formula, one from Alexandria in space group Pnma."]}, "run_times": {"this_property": ["HSE06 single point with band energies (12 atoms, 75 k-points, bands at 2 k-points): 13 s on 16 vCPUs (Intel Xeon).", "r²SCAN+SOC single point with band energies (12 atoms, 75 k-points, with a search for the band edges over many further k-points): 22 s on 16 vCPUs (Intel Xeon).", "Together these used 9.3 vCPU-minutes.", "Of these, the runs added for a study of the band edges with spin–orbit coupling (methods run: r²SCAN+SOC) used 5.9 vCPU-minutes.", "A calculation may also rest on runs that weren't added for it."]}}